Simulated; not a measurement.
{"formula": "LaGaF6", "space_group": "Fm-3m", "property": "Seebeck coefficient against doping and temperature", "of": {"carriers": "holes"}, "method": {"name": "Boltzmann equation at a constant relaxation time, on HSE06's bands with spin–orbit coupling, as our own script fitted them to its levels and r²SCAN's", "program": "The DFT code and BoltzTraP2 26.3.1", "known_error": "In our only tests with gaps over 1 eV in r²SCAN, on three oxides and TiCoSb, whose gaps reach 2.2 eV, it fell short of all 14 measured coefficients, typically by a third."}, "notes": ["BoltzTraP2 interpolated the bands from 30 k-points that symmetry leaves distinct, and misses further points near the edges by about 1 meV.", "Each mass is that of one parabolic band with as many holes and the same conductivity or Seebeck coefficient.", "While one sign of carrier conducts, the coefficient depends on how the relaxation time changes with energy, and not on its length. The second set of values has scattering in proportion to the density of states, which in doped crystals missed measurements by more, nearly always falling short, and sometimes had the wrong sign.", "Doping only moves the Fermi level in the static crystal's bands, which is crude at 10²¹ per cm³. Phonon drag and polarons are left out, and whether the crystal can be so doped or so heated isn't calculated.", "The remaining notes are on the crystal's structure and ground state.", "The gap of a halide in r²SCAN is typically 25 to 35% too narrow, by our tests."], "caution": "Some of these results are doubtful; see the notes after them.", "structure": {"cell": {"a": 8.439}, "sites": [["La", "4a", 0, 0, 0], ["Ga", "4b", 0.5, 0.5, 0.5], ["F", "24e", 0.2761, 0, 0]], "relaxed_in": "r²SCAN", "starting_structure": "a calculated one from the Alexandria database"}, "values": {"net_doping_per_cm3": [1e+18, 1e+19, 1e+20, 1e+21], "seebeck_coefficient_microvolt_per_K": {"300 K": [852, 654, 455, 257], "600 K": [912, 714, 516, 318], "900 K": [946, 748, 549, 351]}, "seebeck_coefficient_with_scattering_by_density_of_states_microvolt_per_K": {"300 K": [830, 632, 434, 240], "600 K": [933, 735, 537, 341], "900 K": [974, 776, 577, 380]}, "conductivity_over_relaxation_time_1e18_per_ohm_m_s": {"300 K": [0.003, 0.03, 0.3, 2.9], "600 K": [0.0022, 0.022, 0.22, 2.2], "900 K": [0.002, 0.02, 0.2, 2.0]}, "fermi_level_below_the_valence_band_top_eV": {"300 K": [-0.2, -0.14, -0.08, -0.02], "600 K": [-0.45, -0.33, -0.21, -0.09], "900 K": [-0.71, -0.53, -0.36, -0.17]}, "conductivity_mass_in_electron_masses": {"300 K": [9.5, 9.5, 9.5, 9.8], "600 K": [13, 13, 13, 13], "900 K": [14, 14, 14, 14]}, "seebeck_mass_in_electron_masses": {"300 K": [16, 16, 16, 15], "600 K": [13, 13, 13, 13], "900 K": [11, 11, 11, 11]}, "highest_power_factor_over_relaxation_time_1e10_W_per_m_K2_s": {"300 K": 19, "600 K": 22, "900 K": 24}, "doping_at_that_power_factor_per_cm3": {"300 K": 1e+21, "600 K": 1e+21, "900 K": 1e+21}, "seebeck_coefficient_at_that_power_factor_microvolt_per_K": {"300 K": 257, "600 K": 318, "900 K": 351}, "gap_of_these_bands_eV": 8.95}, "ground_state": {"method": "r²SCAN", "program": "dft", "energy_above_hull_meV_per_atom": 82, "magnetic_order": "none"}, "notes_on_the_results": {"notes": ["The holes are so heavy that they may hop rather than move in bands, which the calculation assumes.", "The bands are r²SCAN's, corrected by a fit to HSE06's own levels at 46 k-points. Near the edges the fit misses a point that is left out of it by about 8 meV, on average.", "The bands have a gap of 8.95 eV, against a gap of 7.34 eV in r²SCAN with spin–orbit coupling. HSE06 places f bands only roughly, so these results would be unreliable if the narrow f bands of La lay near a band edge, which this calculation doesn't tell.", "Within 0.3 eV of their top, the valence bands have maxima at Γ (one valley, shared by 2 bands), at L (4 valleys, 0.03 eV lower), at Γ (one valley, 0.03 eV lower) and at a point near k = (0.52, 0.52, 0) (12 valleys, 0.30 eV lower). Here k is in the reciprocal axes of the conventional cell. Valleys with a barrier of under 15 meV between them count as one.", "The highest power factor is sought among the dopings of 10¹⁷ to 10²¹ per cm³ that give the coefficient the carriers' own sign, and leave the Fermi level within 0.5 eV of the gap. At 300, 600 and 900 K it is still rising at one of those limits."]}, "run_times": {"this_property": ["r²SCAN+SOC single point with band energies, 3 runs (8 atoms, 4×4×4 k-mesh): from 11 s (bands at 8 k-points) to 18 s (bands at 10 k-points) on 4 vCPUs (Intel Xeon), summing to 45 s.", "r²SCAN+SOC single point with band energies (8 atoms, 4×4×4 k-mesh, bands at 37 k-points): 5 s on 16 vCPUs (AMD EPYC).", "Gaussian-process model of a hybrid's correction to the bands, 4 runs: 1 to 2 s each on 4 vCPUs (AMD EPYC), summing to 7 s.", "HSE06+SOC single point with band energies, 3 runs (8 atoms, 4×4×4 k-mesh, light settings): from 26 s (bands at 10 k-points) to 2.1 min (bands at 18 k-points) on 16 vCPUs, summing to 4.0 min.", "BoltzTraP2, band interpolation and Boltzmann transport (8 atoms, 13 bands, 30 irreducible k-points): 6 s on 4 vCPUs (AMD EPYC).", "BoltzTraP2, band interpolation and search for valleys (8 atoms, 13 bands, 30 irreducible k-points): 2 s on 4 vCPUs (AMD EPYC).", "Together these used 69 vCPU-minutes."]}}